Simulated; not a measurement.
{"formula": "K2NaTlF6", "space_group": "Fm-3m", "property": "spin–orbit splittings at the band edges", "method": {"name": "r²SCAN with spin–orbit coupling", "program": "dft", "known_error": "In our tests on 11 semiconductors with no atom heavier than tellurium, r²SCAN's split-off energies were typically 5% under the measured ones (in Carrier and Wei, arXiv:cond-mat/0403409), while its gaps are usually too narrow, and its spin splittings have had only one test against measurement (Sakano et al., arXiv:1205.3005)."}, "notes": ["The bands, and so the gap, were made self-consistent with spin–orbit coupling, with no atom moved.", "The crystal has an inversion, which with time reversal keeps every level twofold, so no band's spins are split.", "The remaining notes are on the crystal's structure and ground state.", "A real form can lie above another if it is made at high pressure or temperature. DFT can also misrank two forms, as r²SCAN puts rutile above anatase, and hcp Co above bcc.", "The gap of a halide in r²SCAN is typically 25 to 35% too narrow, by our tests."], "values": {"r²SCAN_gap_without_the_coupling_eV": 4.42, "r²SCAN_gap_with_the_coupling_eV": 4.4, "valence_top_at": "Γ", "conduction_bottom_at": "Γ", "valence_spin_splitting_meV": 0, "valence_spin_splitting_coefficient_α_eV_Å": 0, "conduction_spin_splitting_meV": 0, "conduction_spin_splitting_coefficient_α_eV_Å": 0}, "structure": {"cell": {"a": 8.694}, "sites": [["K", "8c", 0.25, 0.25, 0.25], ["Na", "4a", 0, 0, 0], ["Tl", "4b", 0.5, 0.5, 0.5], ["F", "24e", 0.2525, 0, 0]], "relaxed_in": "r²SCAN", "starting_structure": "a calculated one from the Materials Project"}, "ground_state": {"method": "r²SCAN", "program": "dft", "energy_above_hull_meV_per_atom": 21, "magnetic_order": "none"}, "notes_on_the_results": {"notes": ["Without the coupling, neither edge is a threefold level that lies clear of the other bands, so no split-off energy is given.", "The remaining notes are on the crystal's structure and ground state.", "Another structure of this formula, one from Alexandria in space group P2_1/c, lies 21 meV per atom below the crystal."]}, "run_times": {"this_property": ["r²SCAN+SOC single point with band energies (10 atoms, 4×4×4 k-mesh, with a search for the band edges over many further k-points): 6 s on 16 vCPUs (AMD EPYC)."]}}